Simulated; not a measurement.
{"formula": "RaMnO2", "space_group": "P3_121", "property": "effective masses", "method": {"name": "r²SCAN+U without spin–orbit coupling or phonons, as the bare bands' conductivity masses, averaged over each edge's carriers at 300 K", "program": "The DFT code and BoltzTraP2 26.3.1"}, "notes": ["A carrier's mass is the harmonic mean over directions.", "The distance to the next band is the least at one k-point, among the states within 0.1 eV of the edge.", "The moments are held in their order, which a real crystal may have lost at 300 K. Another order, even of nearly the same energy, can halve or double a heavy mass.", "These masses can depend strongly on the U, and with the same U two codes differed by a quarter in one of our tests. Real carriers in such a crystal may hop as small polarons, which are left out.", "The remaining notes are on the crystal's structure and ground state.", "Nearly all the compounds of Ra from which the hull is built are copies of like elements' compounds, so a missing competing phase is likelier than usual.", "In our tests on oxides of divalent Mn or Ni, the gap in r²SCAN with a U was mostly too narrow, by up to 1.8 eV.", "r²SCAN+U can choose the wrong magnetic order, or give one to a crystal that really has none."], "caution": "Some of these results are doubtful; see the notes after them.", "values": {"electron_mass_mₑ": 0.52, "electron_masses_by_direction_mₑ": {"in the ab plane": 0.51, "along c": 0.54}, "electron_density_of_states_mass_mₑ": 0.51, "effective_density_of_conduction_states_at_300_K_per_cm3": 9.2e+18, "distance_to_the_next_conduction_band_of_its_spin_eV": 0.53, "hole_mass_mₑ": 8.9, "hole_masses_by_direction_mₑ": {"in the ab plane": 6.9, "along c": 20}, "hole_density_of_states_mass_mₑ": 8.8, "effective_density_of_valence_states_at_300_K_per_cm3": 6.5e+20, "distance_to_the_next_valence_band_of_its_spin_eV": 0.0}, "structure": {"cell": {"a": 6.028, "c": 7.037}, "sites": [["Ra", "3a", 0.3451, 0, "1/3"], ["Mn", "3b", 0.4015, 0, "5/6"], ["O", "6c", 0.1335, 0.6926, 0.9664]], "relaxed_in": "r²SCAN+U (U = 1.7 eV on Mn)", "starting_structure": "a guess, made by putting other elements into another crystal's structure, with its cell estimated from like compounds, by learned potentials and a fit to DFT's volumes"}, "ground_state": {"method": "r²SCAN+U", "program": "dft", "energy_above_hull_meV_per_atom": 0, "magnetic_order": "antiferromagnetic"}, "notes_on_the_results": {"notes": ["The magnetic cell is twice as large as the crystal's primitive cell. That folds the bands, so the next band can be the same one, brought from another wavevector."], "on_the_method": {"known_error": "We have no test on magnets or on bands as narrow as its holes', whose masses depend strongly on the functional and the U, and whose real carriers often hop as small polarons."}}, "run_times": {"this_property": ["r²SCAN+U single point with band energies, 6 runs (24 atoms, 108 k-points, spin-polarised): from 77 s (bands at 19 k-points) to 11 min (bands at 320 k-points) on 16 vCPUs (Intel Xeon), summing to 29 min.", "BoltzTraP2, band interpolation and Boltzmann transport (24 atoms, 10 bands, 217 irreducible k-points): 6 s on 4 vCPUs (AMD EPYC).", "Together these used 7.9 vCPU-hours."]}}